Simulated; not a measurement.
{"fragment": "PH", "formula": "PH", "face": "Ni₂Al₃(10-11)", "about": "Part of a network of reactions for the thermal atomic layer deposition of Ni2Al3 on itself. The slab was cut from the crystal at rev-vdW-DF2's lattice (a = 4.023, c = 4.895 Å), and is 8.5 Å thick, with its lowest 56% of atoms held and Al outermost. In rev-vdW-DF2 it had the lowest surface energy of 27 endings of 9 low-index faces that aren't polar, each in its smallest cell, at chemical potentials midway between those of the film's equilibria with its two neighbouring solids. In rev-vdW-DF2's tests of this slab with Cl, CO and an adatom, a finer k-mesh than the energies' moved an energy of adsorption by up to 0.01 eV (0.9%), a wider cell (where the site was the same) by 0.01 eV (0.9%), and more held layers by 0.04 eV (2.9%), where the percentages are of those energies' mean size.", "method": "Plane-wave PAW DFT. rev-vdW-DF2 made the structures and vibrations, from starts that learned potentials proposed, and r²SCAN+rVV10, optB88-vdW and RPBE are single points on those structures. optB88-vdW is close kin to rev-vdW-DF2, so their agreement shows little, and RPBE has no dispersion, so it binds large fragments too weakly. A star marks what is adsorbed. Each fragment is alone in its cell on a clean face, where a film that grows is crowded and rough. Energies are electronic, with no zero-point energy unless they say so. The slab is Al60Ni30, with its lowest 50 atoms held, in a cell of 1.21 nm² by 25 Å, with a dipole correction. Its k-mesh is 2×2 shifted for structures and 3×3 for energies, which are extrapolated from a Gaussian smearing of 0.2 eV. Each energy had a search for lower electronic states. rev-vdW-DF2's also tested for a magnet, and the other methods have spin only where it found one. Free molecules and solids were relaxed in rev-vdW-DF2 too, in cells and meshes of their own, and each method has one cutoff for them and the slab. Atoms count as bonded within 1.22 times the sum of their covalent radii plus 0.1 Å, and hollows of different stacking aren't told apart. Wavenumbers are with the slab held still, so by the reduced mass the stretch of a bond to one of its atoms is too low, by up to about half where that atom is much the lighter.", "search": "The learned potential PET-MAD relaxed 32 starts, which were made by docking it at random sites. It then tried 16 changes to the lowest. Another learned potential relaxed 48 more starts. DFT relaxed 2 of the proposed structures.", "known_errors": ["Against 9 binding energies of H, O and small molecules on Ru, Rh and Ir, derived from measurements, the mean absolute error was 0.33 eV (29% of the mean size) in rev-vdW-DF2, 0.49 (43%) in r²SCAN+rVV10, 0.33 (29%) in optB88-vdW and 0.29 (25%) in RPBE. In rev-vdW-DF2, all of them were too strong. RPBE's error is mostly that of NH₃ and two alkanes, which it binds too weakly or not at all. In rev-vdW-DF2, 7 differences between them of over 0.2 eV (0.61 on average) were 25% off, and 100% had the right sign. So rev-vdW-DF2 missed our pass mark (0.2 eV and 25%, with differences under 50% off and 85% right in sign). Trends between faces are barely tested. No measured case had a halogen, a precursor or a large ligand, or was on Mo or a compound.", "A random 75 early fragments were searched again, about three times as hard and from another seed. In rev-vdW-DF2 that found a state over 0.1 eV lower (3% of a mean formation energy) in 6 of them, by at most 0.8 eV. The larger ones among them had had about 50 to 65 starts on PET-MAD, where later ones have 112."], "first_starts_that_became_something_else_on_PET-MAD": {"H* + P*": 3}, "formation_energy_eV": {"reaction": "PH3(g) → PH* + H2(g)", "rev-vdW-DF2": -1.43, "r²SCAN+rVV10": -1.56, "optB88-vdW": -1.4, "RPBE": -1.19, "range": "0.37 eV, 27% of their mean size (0.16 eV without RPBE)", "signs": "agree"}, "in_rev-vdW-DF2": {"bonded": "P to 4 Al", "bonds_to_the_slab_Å": {"P1–Al(s)": [2.52, 2.54, 2.54, 2.57]}, "own_bonds_Å": {"P1–H2": 1.45}, "bader_charge_e": -1.44, "bader_charges_e": {"P1": -1.02, "H2": -0.42}, "work_function_eV": {"clean": 3.87, "with_it": 3.9}, "largest_move_of_a_slab_atom_Å": 0.36, "wavenumbers_cm-1": "133 134 254 505 514 2125", "structure_Å": "P1 0.00 0.00 1.68; H2 0.00 0.00 3.13; Al(s) 0.99 1.65 -0.03; Al(s) -1.02 -1.71 0.13; Al(s) -1.63 1.08 0.06; Al(s) 1.72 -0.92 0.06"}, "run_times": ["a search for a fragment's poses with the learned potential PET-MAD (92 atoms): 180 s on 16 vCPUs (AMD EPYC).", "relaxations with a learned potential, and not DFT (92 atoms): 7 s on one shared H100.", "rev-vdW-DF2 relaxation of a slab, 3 runs (90 to 92 atoms): 31 to 72 s each on 16 vCPUs (AMD EPYC, Intel Xeon).", "rev-vdW-DF2 single point on a slab, with a search for lower electronic states, 3 runs (90 to 92 atoms): 43 to 650 s each on 16 vCPUs (AMD EPYC, Intel Xeon).", "r²SCAN+rVV10 single point on a slab, with a search for lower electronic states, 2 runs (90 to 92 atoms): 100 to 135 s each on 16 vCPUs (AMD EPYC).", "optB88-vdW single point on a slab, with a search for lower electronic states, 2 runs (90 to 92 atoms): 32 to 88 s each on 16 vCPUs (AMD EPYC).", "RPBE single point on a slab, with a search for lower electronic states, 2 runs (90 to 92 atoms): 29 to 42 s each on 16 vCPUs (AMD EPYC).", "rev-vdW-DF2 force constants of an adsorbate by finite differences in the DFT code (92 atoms): 199 s on 16 vCPUs (Intel Xeon)."]}